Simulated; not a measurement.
{"formula": "Tl2MgUSe4", "space_group": "P2/m", "property": "refractive index and optical absorption", "method": {"name": "r²SCAN+rVV10 by independent particles, moved to HSE06's gap, without excitons, local fields, phonons or spin–orbit coupling", "program": "dft", "known_error": "In our test on PbTe, whose gap spin–orbit coupling nearly closes, this method falsely made it a solar cell of 28% efficiency."}, "notes": ["Spin–orbit coupling, which is left out, splits a partly filled f shell, and may change the gap and this spectrum markedly.", "The onsets share the error of HSE06's gap. We have no test on such magnets, and in our tests on four magnetic dioxides of actinides HSE06 missed the measured gap by 0.3 eV on average.", "The remaining notes are on the crystal's structure and ground state.", "A partly filled 5f shell has several states in r²SCAN, and a calculation can end in one that is up to 0.1 eV per atom above the lowest, with another gap and another ranking of the magnetic orders.", "The ground state's moments on uranium are the spins alone, without the orbital moments that spin–orbit coupling brings. The real moments on uranium, and their order, may be quite different, or they may vanish.", "r²SCAN puts the filled 5f levels of uranium too high and the empty ones too low, so the real gap may be much wider than r²SCAN's.", "With spin–orbit coupling a gap in r²SCAN+rVV10 is usually too narrow, so it needn't be nearer the real one than the gap without.", "r²SCAN+rVV10 can choose the wrong magnetic order, or give one to a crystal that really has none."], "caution": "Some of these results are doubtful; see the notes after them.", "values": {"refractive_index_at_long_wavelengths": 2.71, "electronic_permittivity": 7.33, "refractive_index_at_589_nm": 3.03, "refractive_index_at_589_nm_by_polarisation": {"at 52° from a": 2.92, "along b": 3.09, "at 35° from c": 3.09}, "birefringence_at_long_wavelengths": 0.14, "birefringence_at_589_nm": 0.169, "abbe_number": null, "onset_of_direct_absorption_at_1_per_μm_eV": 2.15, "onset_above_band_gap_eV": 0.48, "onset_of_direct_absorption_at_10_per_μm_eV": 2.58, "direct_absorption_at_589_nm_per_μm": 0.59, "efficiency_of_an_ideal_solar_cell_0.5_μm_thick_by_direct_absorption_percent": 15.3}, "structure": {"cell": {"a": 6.926, "b": 4.141, "c": 8.058, "beta": 107.24}, "sites": [["Tl", "1a", 0, 0, 0], ["Tl", "1e", 0.5, 0.5, 0], ["Mg", "1f", 0, 0.5, 0.5], ["U", "1g", 0.5, 0, 0.5], ["Se", "2m", 0.2298, 0, 0.6969], ["Se", "2n", 0.2601, 0.5, 0.2935]], "relaxed_in": "r²SCAN+rVV10", "starting_structure": "a calculated one from the Alexandria database"}, "ground_state": {"method": "r²SCAN+rVV10", "program": "dft", "energy_above_hull_meV_per_atom": 18, "magnetic_order": "antiferromagnetic"}, "notes_on_the_results": {"notes": ["Spin–orbit coupling takes much of r²SCAN+rVV10's gap, so this spectrum, which lacks it, may be far from the real one.", "Every transition is moved up by 1.18 eV, which makes the least direct gap 1.86 eV, as in HSE06. The band gap in HSE06 is 1.67 eV, and without phonons nothing is absorbed between the two.", "The transition across r²SCAN+rVV10's least direct gap is forbidden or nearly so: its Kane energy 2|p|²/m is under 0.01 eV. The first transition at that point whose mean Kane energy is 1 eV or more lies 3.01 eV higher.", "Some polarisation reaches 1 per μm at 2.10 eV, and at 2.68 eV all of them do, a spread of 0.58 eV. The first polarisation lies at 3° from a and the last at 48° from c, 63° apart.", "Up to 9 eV, the mean ε₂, smoothed by 0.1 eV, has peaks of 2.9 at 2.7 eV and 13 at 5.6 eV.", "Light of 589 nm lies above the direct gap, so the index there is the real part of a complex one, which we haven't tested and which can change fast with the wavelength. The mean index rises by 0.5171 from 656 to 486 nm, for an Abbe number of 3.9, which doesn't count, since the crystal absorbs at or near those wavelengths.", "Sunlight (AM1.5G) offers 23.3 mA/cm² above the band gap of 1.67 eV, of which a film 500 nm thick on a mirror, with no reflection at its front, absorbs 12.2 by direct transitions. With only the radiative loss of a perfect absorber with that gap, a film's efficiency would be 15.3%. That is as uncertain as the absorption near the edge.", "The shift exceeds the gap that it corrects, so the strength of the absorption near the edge is uncertain. Where that absorption is strong, the index is uncertain too, even at long wavelengths. In a magnet one shift for all transitions is crude, and those within an ion's own shell, which colour many such crystals, are missing. With Tl and uranium, spin–orbit coupling could lower the edge by anything from almost nothing to about 1.2 eV, and no value from this spectrum is corrected for that. If p, d or f levels of Tl and uranium form a band edge, spin–orbit coupling mixes them, which can brighten a weak or forbidden transition, though not one that parity forbids, and can shrink the spread between polarisations. r²SCAN+rVV10 misplaces the f levels of uranium, so the transitions from or to them are unreliable."]}, "run_times": {"this_property": ["HSE06 single point with band energies, 2 runs (16 atoms, 18 k-points, bands at 9 k-points, spin-polarised): 24 to 45 min each on 16 vCPUs (Intel Xeon).", "PBEsol+U single point, 3 runs (16 atoms, 8 k-points, spin-polarised): 14 s to 9.1 min each on 4 vCPUs (Intel Xeon), summing to 11 min.", "PBEsol+U search for the lowest filling of the orbitals (16 atoms, 8 k-points, spin-polarised, light settings): 21 min on 4 vCPUs (Intel Xeon).", "r²SCAN+rVV10 single point with independent-particle optics, with its SCF unconverged (16 atoms, 192 k-points, 103 empty bands, spin-polarised): 7.5 min on 16 vCPUs (Intel Xeon).", "r²SCAN+rVV10 single point with independent-particle optics (16 atoms, 192 k-points, 103 empty bands, k·p interpolation between the k-points, spin-polarised): 15 min on 32 vCPUs (AMD EPYC).", "r²SCAN+rVV10 single point with independent-particle optics (16 atoms, 192 k-points, 1 k-point for the optics, 49 empty bands, spin-polarised): 12 min on 16 vCPUs (Intel Xeon).", "Together these used 34 vCPU-hours."]}}